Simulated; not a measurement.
{"formula": "BaAg2P4", "space_group": "Fddd", "property": "Bader charges", "method": {"name": "r²SCAN, with Bader's analysis of the density", "program": "our DFT code", "known_error": "In our tests on over 100 crystals, our DFT code's and VASP's mean charges of an element differed by 0.01 e in the median, and by about 0.3 e at most, in perchlorates, where our DFT code's match a calculation with all the electrons."}, "notes": ["A Bader charge is not an oxidation state: in a salt it's usually smaller, and in an alloy it also counts how the atoms share the space.", "Our own script averages the atoms' charges, and gives any maximum of the density on a bond between two like atoms of a non-metal or metalloid to those atoms.", "Electrons between the atoms, as in an electride, count as an atom's unless the density has a maximum there."], "structure": {"origin_choice": 2, "cell": {"a": 5.645, "b": 10.609, "c": 20.48}, "sites": [["Ba", "8a", 0.125, 0.125, 0.125], ["Ag", "16g", 0.125, 0.125, 0.5015], ["P", "32h", 0.0437, 0.3153, 0.5772]], "relaxed_in": "r²SCAN", "starting_structure": "a calculated one, made by putting other elements into a structure from the Materials Project or the Crystallography Open Database and relaxing it with the learned potential PET-OMat"}, "values": {"mean_charges_e": {"Ba": 1.42, "Ag": 0.11, "P": -0.41}, "mean_basin_volumes_Å3": {"Ba": 27.0, "Ag": 20.9, "P": 21.1}}, "ground_state": {"method": "r²SCAN", "program": "our DFT code", "energy_above_hull_meV_per_atom": 34, "magnetic_order": "none"}, "run_times": {"this_property": ["Our DFT code, r²SCAN single point with Bader charges (14 atoms, 320 k-points): 14 s on 16 vCPUs (AMD EPYC)."]}}